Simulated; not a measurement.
{"formula": "La5O2NS4", "space_group": "C2/m", "property": "point defect", "of": {"defect": "Fe on La's site", "site": ["La", "4i", 0.0778, 0, 0.5933]}, "method": {"name": "r²SCAN supercell at one k-point, searched from several starting structures in PBEsol, corrected for its size, and set against HSE06's band edges", "program": "VASP 6.6.1, with our DFT code for the band edges and the permittivity, and pydefect 0.10.1 for the correction", "known_error": "Twenty-nine levels of Ti to Cu, nearly all in tetrahedral semiconductors, were 0.2 eV from measured ones on average, but both in gaps of over 3.5 eV were 0.8 too high; formation energies were 0.5 eV off for Schottky and Frenkel pairs, nearly all in halides, and a like calculation of neutral oxygen vacancies was 0.8 eV off."}, "notes": ["The remaining notes are on the crystal's structure and ground state.", "The gap in r²SCAN is typically 20 to 30% too narrow, by our tests."], "caution": "Some of these results are doubtful; see the notes after them.", "values": {"stable_charges": null, "transition_levels": null, "formation_energy_with_fermi_level_at_valence_band_top_eV": null, "formation_energy_with_fermi_level_in_mid_gap_eV": null}, "structure": {"cell": {"a": 15.784, "b": 4.097, "c": 16.79, "beta": 101.04}, "sites": [["La", "4i", 0.0165, 0, 0.1673], ["La", "4i", 0.0778, 0, 0.5933], ["La", "4i", 0.2667, 0, 0.2064], ["La", "4i", 0.3592, 0, 0.5859], ["La", "4i", 0.3756, 0, 0.9755], ["O", "4i", 0.1379, 0, 0.0964], ["O", "4i", 0.4966, 0, 0.0857], ["N", "4i", 0.0728, 0, 0.4504], ["S", "4i", 0.1785, 0, 0.9005], ["S", "4i", 0.2869, 0, 0.4058], ["S", "4i", 0.3424, 0, 0.7567], ["S", "4i", 0.453, 0, 0.2836]], "relaxed_in": "r²SCAN", "starting_structure": "a calculated one from the Materials Project"}, "ground_state": {"method": "r²SCAN", "program": "our DFT code", "energy_above_hull_meV_per_atom": 3, "magnetic_order": "none"}, "notes_on_the_results": {"notes": ["Charges from +3 to −3 were calculated, in a supercell of 72 atoms whose images lie 10.0 Å apart. There, at one mean-value k-point, away from Γ, VASP relaxed 38 defect structures with PBEsol, and then, with r²SCAN, the best at each charge that the defect held. A relaxation stops, often at its first step in the second functional, once it is predicted to gain under 4 meV more in the first or 8 meV in the second, and that gain is counted. One that runs out of steps may have up to 50 meV left. The size correction (after Kumagai and Oba) uses a static permittivity of 19 to 21 by axis. Of three sites it is on the one that is lowest at a charge of −1, by 0.82 and 3.02 eV in PBEsol. Its other charges were started only there, and on another site its levels may differ. Of the five sites that La has, only three were calculated.", "The band edges are HSE06's, by our DFT code, 2.3 eV apart. Aligned by the mean electrostatic potential, HSE06's valence-band top lies 0.40 eV below r²SCAN's, and its conduction-band bottom 0.16 eV above r²SCAN's, whose gap is 1.71 eV with the supercell's settings. Unless it is said below, a deep level stays put while those edges move, so its depth changes by that edge's shift.", "The defect's levels aren't settled, since at a charge of +3, +2, +1, 0, −1, −2 and −3 a run didn't finish or didn't settle.", "The study goes on without counting those runs of the defect, so none of the numbers below is settled. That leaves no calculated state at a charge of −3, though one there may be stable. It may lie far lower, so any formation energy below may be far too high, and any charge beyond those that were calculated is a guess. As the Fermi level rises through the gap, the defect's charge goes from +1 to 0, then −2. (+1/0) lies 0.87 eV above the valence-band top and 1.40 eV below the conduction-band bottom. (0/−2) lies 2.02 eV above the valence-band top and 0.25 eV below the conduction-band bottom. It takes more than one electron at once (negative U), and there the charge −1 lies 1.25 eV higher.", "At a charge of −2, with three unpaired electrons and 89% of the atoms' spin on one Fe, it has 2 N at 1.87 Å, where La had 2 N at 2.35 to 2.39 Å and 4 S at 2.96 to 3.01 Å, and lies 0.9 Å off the site. At a charge of 0, with five unpaired electrons and 83% of the atoms' spin on one Fe, it has 2 N at 1.88 to 1.94 Å and 2 S at 2.49 Å, where La had 2 N at 2.35 to 2.39 Å and 4 S at 2.96 to 3.01 Å, and lies 0.7 Å off the site. At a charge of +1, with four unpaired electrons and 86% of the atoms' spin on one Fe, it has 2 N at 1.76 to 1.83 Å and 2 S at 2.48 Å, where La had 2 N at 2.35 to 2.39 Å and 4 S at 2.96 to 3.01 Å, and lies 0.7 Å off the site.", "Formation energy, not settled: 2.42 eV with the Fermi level in mid-gap (1.54 eV at the valence-band top and 1.91 eV at the conduction-band bottom), under the conditions of growth that favour the defect most, with chemical potentials, counted from the elements at 0 K, of 0.00 eV for Fe and −2.71 eV for La, in equilibrium with elemental Fe, N₂ gas at 1000 K and 1 bar and solid La₂OS₂ from the Materials Project. These energies put the crystal 3 meV per atom above its competing phases of other formulas, which is within the functional's error, so it is taken as level with them, which narrows the chemical potentials' range or fixes them.", "At a charge of +1 the defect can capture an electron from the conduction-band bottom, which frees 1.40 eV. Its luminescence isn't settled, since its levels aren't, so these numbers are only for information. The atoms then move, by 2.1 amu^½ Å in mass-weighted distance, and give 0.69 eV to phonons, so the emission peaks at 0.71 eV. Of that relaxation, 0.16 eV is the correction for the cell's size, mostly for the ions' polarisation beyond it. The motion and its forces are only those within the cell. By the forces that set off that motion, the phonons' mean energy is 67 meV, and so the Huang–Rhys factor is 10. That makes the band 0.51 eV wide at half its height in the cold, and 0.55 eV at 300 K. The two states' parabolas cross 0.18 eV up, which is the classical barrier to capture without light. Any error in HSE06's gap passes into these energies.", "At a charge of +3, +2, +1, 0, −1, −2 and −3 at least one starting structure didn't settle, or rearranged the whole cell, and is left out. Where Fe has a partly filled d or f shell, its levels are less sure, since r²SCAN misplaces such a shell. Much of the conduction-band bottom lies on La, whose 4f levels r²SCAN misplaces, so the defect's levels are less sure than usual. That near the conduction-band bottom, and at so high a charge, (0/−2) may not lie in the gap at all, given the error of the correction for the cell's size.", "Places off the site weren't searched at a charge of −1, and so small an ion may lie lower at one. Only the nearest neighbours are listed, so longer bonds may be left out."]}, "run_times": {"this_property": ["Our DFT code, r²SCAN single point (24 atoms, 24 k-points): 19 s on 4 vCPUs (Intel Xeon).", "Our DFT code, HSE06 single point with band energies (24 atoms, 24 k-points, bands at 3 k-points): 4.4 min on 32 vCPUs (Intel Xeon).", "Our DFT code, r²SCAN single point with band energies (24 atoms, 40 k-points, bands at 4 k-points): 13 s on 16 vCPUs (Intel Xeon).", "Our DFT code, r²SCAN DFPT Γ-point phonons, permittivity and Born charges with their ground state (24 atoms, 40 k-points, 160-point k-mesh for the field's response in a reduced basis): 66 min on 16 vCPUs (AMD EPYC).", "pydefect, finite-size charge corrections, 26 runs: 2 to 4 s each on 4 vCPUs, summing to 67 s.", "Its runs, timed or not, include those on the perfect crystal, and any on an element, but not those behind its hull of competing phases."]}}